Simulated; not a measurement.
{"material": "amorphous DyLaO₃ on GaN", "family": "amorphous insulators on GaN and silicon carbide", "design": {"channel": "GaN", "host": "La", "guest": "Dy", "share": 0.5, "nitrogen": 0}, "what": "one periodic stack of amorphous DyLaO₃ and GaN(0001), with two interfaces", "formula": "Dy20Ga120La20H18N120O69", "method": "Quenched from the melt with the learned potential PET-MAD, and partly relaxed in r²SCAN (our DFT code) with the channel's inner planes held. The barriers use this stack's line-up, HSE06 edges for the channel, and dielectric-dependent PBE0 edges for the vibrating glass. The channel is two mirrored halves, whose backs are capped with hydrogen and face each other across a gap.", "check_against_measurements": {"summary": "Barriers for holes were compared with 18 photoemission values from three groups, mostly of simple oxides on GaN. A change of insulator within one group's values was 0.63 eV off, against 1.03 eV for predicting no change, but among the metal oxides alone it was hardly better than predicting no change. Barriers for electrons failed the same check (1.6 eV off, no better than no change), and oxynitrides, the interface's own dipole and the other properties are unchecked.", "properties": {"barrier for holes": {"bar": "missed, with an error in a change of 0.63 eV, where 0.5 was allowed and predicting no change gives 1.03", "least_change_taken_as_resolved": "0.65 eV"}}, "failed": {"barrier for electrons": "an error in a change of 1.63 eV, against a bar of 0.50 and 1.60 for predicting no change"}}, "known_limit": "Against 12 measured cases on GaN and SiC, ten of this method's conduction edges were within about 0.8 eV, as often high as low. MgO's was about 3 eV too low, and that of an oxide of Al and Ti 1.5 eV too high. So a change in the barrier for electrons between insulators was no better than predicting none. Where our DFT code holds a lanthanide's 4f shell in the core, it uses pslibrary's PAW files with an added f projector. That projector was set by agreement with VASP, so a repeat in VASP isn't wholly independent.", "caveats": ["The learned potential treated Dy as Y. DFT has Dy with its 4f shell in the core, so the edges leave out any 4f levels.", "By our own rule, a cell is partly crystallised if its cations' strongest Bragg peak is over half a perfect crystal's. Glassy ones have 0.15 to 0.4 of it, and some lie between.", "The hybrid's gaps of these glasses can miss those of real films by about 2 eV either way. Silica's is 9.9 eV against a measured 8.9 (Afanas'ev and Stesmans, 2000), and MgO's barriers on GaN are 2.3 eV for holes and 0.1 for electrons, against a measured 1.2 and 2.8 (Supardan and colleagues, 2019)."], "against_photoemission": "This very pair wasn't compared. In the check's La₂O₃ on GaN, the barrier for holes is 0.97 eV below one group's measured value. This design may miss by another amount.", "quench_ps": 14.1, "partly_crystallised": false, "strongest_bragg_peak_of_the_cations": 0.376, "barriers_ev": {"electrons": 1.152, "holes": 0.974}, "r2scan_gap_at_one_k_point_ev": 2.326, "largest_force_left_ev_angstrom": 0.615, "structure_from_learned_potential": {"lattice_angstrom": [[9.567, 5.524, 0.0], [-9.567, 5.524, 0.0], [0.0, 0.0, 46.491]], "sites_fractional": [["Ga", 0.9997, 0.486, 0.6021], ["Ga", 0.1713, 0.83, 0.6041], ["Ga", 0.9913, 0.0093, 0.6012], ["Ga", 0.1692, 0.3315, 0.6036], ["Ga", 0.3308, 0.6659, 0.5936], ["Ga", 0.3241, 0.1525, 0.6039], ["Ga", 0.4975, 0.4899, 0.6049], ["Ga", 0.6598, 0.819, 0.6056], ["Ga", 0.4998, 0.0003, 0.607], ["Ga", 0.6643, 0.3342, 0.603], ["Ga", 0.8437, 0.6656, 0.6008], ["Ga", 0.8242, 0.1578, 0.6062], ["N", 0.161, 0.6606, 0.5883], ["N", 0.3349, 0.9933, 0.5895], ["N", 0.1662, 0.1663, 0.5887], ["N", 0.3357, 0.4998, 0.5896], ["N", 0.5001, 0.8328, 0.5905], ["N", 0.491, 0.3239, 0.5898], ["N", 0.667, 0.6567, 0.5905], ["N", 0.8157, 0.99, 0.5893], ["N", 0.6636, 0.1652, 0.5908], ["N", 0.8376, 0.4956, 0.5886], ["N", 0.0066, 0.8418, 0.5902], ["N", 0.9962, 0.3177, 0.5894], ["Ga", 0.1634, 0.6663, 0.5461], ["Ga", 0.3343, 0.9995, 0.548], ["Ga", 0.1672, 0.1666, 0.5473], ["Ga", 0.3337, 0.4973, 0.5467], ["Ga", 0.5035, 0.8371, 0.5474], ["Ga", 0.4987, 0.3317, 0.5479], ["Ga", 0.6665, 0.6656, 0.5481], ["Ga", 0.8307, 0.9994, 0.5477], ["Ga", 0.6667, 0.1664, 0.5486], ["Ga", 0.8334, 0.4987, 0.5471], ["Ga", 0.0017, 0.8355, 0.5477], ["Ga", 0.9989, 0.33, 0.5477], ["N", 0.0, 0.5, 0.5339], ["N", 0.1667, 0.8333, 0.5339], ["N", 0.0, 0.0, 0.5339], ["N", 0.1667, 0.3333, 0.5339], ["N", 0.3333, 0.6667, 0.5339], ["N", 0.3333, 0.1667, 0.5339], ["N", 0.5, 0.5, 0.5339], ["N", 0.6667, 0.8333, 0.5339], ["N", 0.5, 0.0, 0.5339], ["N", 0.6667, 0.3333, 0.5339], ["N", 0.8333, 0.6667, 0.5339], ["N", 0.8333, 0.1667, 0.5339], ["Ga", 0.0, 0.5, 0.4918], ["Ga", 0.1667, 0.8333, 0.4918], ["Ga", 0.0, 0.0, 0.4918], ["Ga", 0.1667, 0.3333, 0.4918], ["Ga", 0.3333, 0.6667, 0.4918], ["Ga", 0.3333, 0.1667, 0.4918], ["Ga", 0.5, 0.5, 0.4918], ["Ga", 0.6667, 0.8333, 0.4918], ["Ga", 0.5, 0.0, 0.4918], ["Ga", 0.6667, 0.3333, 0.4918], ["Ga", 0.8333, 0.6667, 0.4918], ["Ga", 0.8333, 0.1667, 0.4918], ["N", 0.1667, 0.6667, 0.478], ["N", 0.3333, 1.0, 0.478], ["N", 0.1667, 0.1667, 0.478], ["N", 0.3333, 0.5, 0.478], ["N", 0.5, 0.8333, 0.478], ["N", 0.5, 0.3333, 0.478], ["N", 0.6667, 0.6667, 0.478], ["N", 0.8333, 1.0, 0.478], ["N", 0.6667, 0.1667, 0.478], ["N", 0.8333, 0.5, 0.478], ["N", 0.0, 0.8333, 0.478], ["N", 1.0, 0.3333, 0.478], ["Ga", 0.1667, 0.6667, 0.4359], ["Ga", 0.3333, 1.0, 0.4359], ["Ga", 0.1667, 0.1667, 0.4359], ["Ga", 0.3333, 0.5, 0.4359], ["Ga", 0.5, 0.8333, 0.4359], ["Ga", 0.5, 0.3333, 0.4359], ["Ga", 0.6667, 0.6667, 0.4359], ["Ga", 0.8333, 1.0, 0.4359], ["Ga", 0.6667, 0.1667, 0.4359], ["Ga", 0.8333, 0.5, 0.4359], ["Ga", 0.0, 0.8333, 0.4359], ["Ga", 1.0, 0.3333, 0.4359], ["N", 0.0, 0.5, 0.4221], ["N", 0.1667, 0.8333, 0.4221], ["N", 0.0, 0.0, 0.4221], ["N", 0.1667, 0.3333, 0.4221], ["N", 0.3333, 0.6667, 0.4221], ["N", 0.3333, 0.1667, 0.4221], ["N", 0.5, 0.5, 0.4221], ["N", 0.6667, 0.8333, 0.4221], ["N", 0.5, 0.0, 0.4221], ["N", 0.6667, 0.3333, 0.4221], ["N", 0.8333, 0.6667, 0.4221], ["N", 0.8333, 0.1667, 0.4221], ["Ga", 0.0, 0.5, 0.38], ["Ga", 0.1667, 0.8333, 0.38], ["Ga", 0.0, 0.0, 0.38], ["Ga", 0.1667, 0.3333, 0.38], ["Ga", 0.3333, 0.6667, 0.38], ["Ga", 0.3333, 0.1667, 0.38], ["Ga", 0.5, 0.5, 0.38], ["Ga", 0.6667, 0.8333, 0.38], ["Ga", 0.5, 0.0, 0.38], ["Ga", 0.6667, 0.3333, 0.38], ["Ga", 0.8333, 0.6667, 0.38], ["Ga", 0.8333, 0.1667, 0.38], ["N", 0.1667, 0.6667, 0.3663], ["N", 0.3333, 1.0, 0.3663], ["N", 0.1667, 0.1667, 0.3663], ["N", 0.3333, 0.5, 0.3663], ["N", 0.5, 0.8333, 0.3663], ["N", 0.5, 0.3333, 0.3663], ["N", 0.6667, 0.6667, 0.3663], ["N", 0.8333, 1.0, 0.3663], ["N", 0.6667, 0.1667, 0.3663], ["N", 0.8333, 0.5, 0.3663], ["N", 0.0, 0.8333, 0.3663], ["N", 1.0, 0.3333, 0.3663], ["H", 0.3333, 1.0, 0.3443], ["H", 0.1667, 0.1667, 0.3443], ["H", 0.3333, 0.5, 0.3443], ["H", 0.5, 0.8333, 0.3443], ["H", 0.6667, 0.6667, 0.3443], ["H", 0.6667, 0.1667, 0.3443], ["H", 0.8333, 0.5, 0.3443], ["H", 0.0, 0.8333, 0.3443], ["H", 1.0, 0.3333, 0.3443], ["Ga", 0.015, 0.5061, 0.0007], ["Ga", 0.1644, 0.8412, 0.9989], ["Ga", 0.0042, 0.0153, 0.0003], ["Ga", 0.1677, 0.3365, 0.0082], ["Ga", 0.3405, 0.6887, 0.0007], ["Ga", 0.344, 0.1672, 0.0008], ["Ga", 0.4849, 0.4936, 0.0], ["Ga", 0.6771, 0.8329, 0.9992], ["Ga", 0.5061, 0.0059, 0.001], ["Ga", 0.6728, 0.3421, 1.0], ["Ga", 0.8315, 0.6626, 0.9999], ["Ga", 0.8303, 0.1692, 0.9948], ["N", 0.1706, 0.6787, 0.0143], ["N", 0.3344, 0.9984, 0.0145], ["N", 0.1774, 0.1735, 0.0145], ["N", 0.3296, 0.5109, 0.0145], ["N", 0.5135, 0.841, 0.0143], ["N", 0.5034, 0.3387, 0.0141], ["N", 0.6607, 0.6586, 0.0129], ["N", 0.8342, 0.0072, 0.013], ["N", 0.6727, 0.1755, 0.0135], ["N", 0.8443, 0.5041, 0.0137], ["N", 0.9949, 0.8393, 0.0129], ["N", 0.9973, 0.3301, 0.0137], ["Ga", 0.1673, 0.6687, 0.056], ["Ga", 0.3334, 0.9989, 0.056], ["Ga", 0.1679, 0.1654, 0.057], ["Ga", 0.335, 0.5033, 0.057], ["Ga", 0.5026, 0.8348, 0.0559], ["Ga", 0.501, 0.3341, 0.056], ["Ga", 0.6662, 0.666, 0.0554], ["Ga", 0.8327, 0.0014, 0.0551], ["Ga", 0.6683, 0.1681, 0.0553], ["Ga", 0.8345, 0.5005, 0.0557], ["Ga", 0.9993, 0.8337, 0.0553], ["Ga", 0.9965, 0.332, 0.0564], ["N", 0.0, 0.5, 0.0696], ["N", 0.1667, 0.8333, 0.0696], ["N", 0.0, 0.0, 0.0696], ["N", 0.1667, 0.3333, 0.0696], ["N", 0.3333, 0.6667, 0.0696], ["N", 0.3333, 0.1667, 0.0696], ["N", 0.5, 0.5, 0.0696], ["N", 0.6667, 0.8333, 0.0696], ["N", 0.5, 0.0, 0.0696], ["N", 0.6667, 0.3333, 0.0696], ["N", 0.8333, 0.6667, 0.0696], ["N", 0.8333, 0.1667, 0.0696], ["Ga", 0.0, 0.5, 0.1117], ["Ga", 0.1667, 0.8333, 0.1117], ["Ga", 0.0, 0.0, 0.1117], ["Ga", 0.1667, 0.3333, 0.1117], ["Ga", 0.3333, 0.6667, 0.1117], ["Ga", 0.3333, 0.1667, 0.1117], ["Ga", 0.5, 0.5, 0.1117], ["Ga", 0.6667, 0.8333, 0.1117], ["Ga", 0.5, 0.0, 0.1117], ["Ga", 0.6667, 0.3333, 0.1117], ["Ga", 0.8333, 0.6667, 0.1117], ["Ga", 0.8333, 0.1667, 0.1117], ["N", 0.1667, 0.6667, 0.1255], ["N", 0.3333, 1.0, 0.1255], ["N", 0.1667, 0.1667, 0.1255], ["N", 0.3333, 0.5, 0.1255], ["N", 0.5, 0.8333, 0.1255], ["N", 0.5, 0.3333, 0.1255], ["N", 0.6667, 0.6667, 0.1255], ["N", 0.8333, 1.0, 0.1255], ["N", 0.6667, 0.1667, 0.1255], ["N", 0.8333, 0.5, 0.1255], ["N", 0.0, 0.8333, 0.1255], ["N", 1.0, 0.3333, 0.1255], ["Ga", 0.1667, 0.6667, 0.1676], ["Ga", 0.3333, 1.0, 0.1676], ["Ga", 0.1667, 0.1667, 0.1676], ["Ga", 0.3333, 0.5, 0.1676], ["Ga", 0.5, 0.8333, 0.1676], ["Ga", 0.5, 0.3333, 0.1676], ["Ga", 0.6667, 0.6667, 0.1676], ["Ga", 0.8333, 1.0, 0.1676], ["Ga", 0.6667, 0.1667, 0.1676], ["Ga", 0.8333, 0.5, 0.1676], ["Ga", 0.0, 0.8333, 0.1676], ["Ga", 1.0, 0.3333, 0.1676], ["N", 0.0, 0.5, 0.1814], ["N", 0.1667, 0.8333, 0.1814], ["N", 0.0, 0.0, 0.1814], ["N", 0.1667, 0.3333, 0.1814], ["N", 0.3333, 0.6667, 0.1814], ["N", 0.3333, 0.1667, 0.1814], ["N", 0.5, 0.5, 0.1814], ["N", 0.6667, 0.8333, 0.1814], ["N", 0.5, 0.0, 0.1814], ["N", 0.6667, 0.3333, 0.1814], ["N", 0.8333, 0.6667, 0.1814], ["N", 0.8333, 0.1667, 0.1814], ["Ga", 0.0, 0.5, 0.2235], ["Ga", 0.1667, 0.8333, 0.2235], ["Ga", 0.0, 0.0, 0.2235], ["Ga", 0.1667, 0.3333, 0.2235], ["Ga", 0.3333, 0.6667, 0.2235], ["Ga", 0.3333, 0.1667, 0.2235], ["Ga", 0.5, 0.5, 0.2235], ["Ga", 0.6667, 0.8333, 0.2235], ["Ga", 0.5, 0.0, 0.2235], ["Ga", 0.6667, 0.3333, 0.2235], ["Ga", 0.8333, 0.6667, 0.2235], ["Ga", 0.8333, 0.1667, 0.2235], ["N", 0.1667, 0.6667, 0.2372], ["N", 0.3333, 1.0, 0.2372], ["N", 0.1667, 0.1667, 0.2372], ["N", 0.3333, 0.5, 0.2372], ["N", 0.5, 0.8333, 0.2372], ["N", 0.5, 0.3333, 0.2372], ["N", 0.6667, 0.6667, 0.2372], ["N", 0.8333, 1.0, 0.2372], ["N", 0.6667, 0.1667, 0.2372], ["N", 0.8333, 0.5, 0.2372], ["N", 0.0, 0.8333, 0.2372], ["N", 1.0, 0.3333, 0.2372], ["H", 0.3333, 1.0, 0.2592], ["H", 0.1667, 0.1667, 0.2592], ["H", 0.3333, 0.5, 0.2592], ["H", 0.5, 0.8333, 0.2592], ["H", 0.6667, 0.6667, 0.2592], ["H", 0.6667, 0.1667, 0.2592], ["H", 0.8333, 0.5, 0.2592], ["H", 0.0, 0.8333, 0.2592], ["H", 1.0, 0.3333, 0.2592], ["O", 0.9622, 0.0424, 0.6392], ["La", 0.9787, 0.4706, 0.8086], ["O", 0.6221, 0.7669, 0.6441], ["La", 0.3471, 0.941, 0.6832], ["O", 0.0282, 0.5967, 0.7559], ["Dy", 0.3284, 0.2723, 0.6715], ["O", 0.3335, 0.9828, 0.8115], ["O", 0.5429, 0.7279, 0.7067], ["O", 0.4836, 0.9971, 0.9051], ["O", 0.949, 0.8128, 0.7648], ["O", 0.1958, 0.0757, 0.7615], ["O", 0.1059, 0.8596, 0.7043], ["La", 0.6003, 0.4429, 0.798], ["O", 0.3507, 0.939, 0.7437], ["O", 0.1806, 0.8054, 0.6434], ["O", 0.2285, 0.6965, 0.8009], ["La", 0.1609, 0.443, 0.8695], ["La", 0.3823, 0.6094, 0.6672], ["O", 0.6839, 0.3682, 0.9606], ["O", 0.3688, 0.371, 0.7723], ["O", 0.397, 0.6397, 0.8472], ["La", 0.4285, 0.1914, 0.7462], ["O", 0.7059, 0.8171, 0.9594], ["O", 0.5681, 0.6383, 0.786], ["O", 0.6978, 0.6224, 0.8847], ["La", 0.8301, 0.1687, 0.7559], ["O", 0.1509, 0.4009, 0.8185], ["O", 0.4549, 0.2994, 0.9041], ["Dy", 0.5831, 0.084, 0.809], ["O", 0.2491, 0.6793, 0.6946], ["O", 0.3472, 0.6302, 0.7541], ["O", 0.9223, 0.221, 0.8755], ["O", 0.8096, 0.1662, 0.6466], ["La", 0.3095, 0.1247, 0.8495], ["Dy", 0.4875, 0.8523, 0.7398], ["La", 0.7255, 0.9243, 0.6829], ["O", 0.3702, 0.1618, 0.9621], ["O", 0.4084, 0.457, 0.9616], ["La", 0.0252, 0.5977, 0.6718], ["O", 0.1927, 0.8914, 0.8701], ["Dy", 0.5698, 0.8806, 0.9368], ["La", 0.0417, 0.9128, 0.6602], ["O", 0.0681, 0.5816, 0.8509], ["O", 0.5896, 0.9417, 0.8446], ["O", 0.5257, 0.0193, 0.9624], ["O", 0.0254, 0.061, 0.9617], ["La", 0.8962, 0.4858, 0.9333], ["O", 0.1254, 0.1377, 0.8324], ["Dy", 0.1839, 0.8472, 0.7745], ["La", 0.3088, 0.7977, 0.8451], ["La", 0.6832, 0.2433, 0.6763], ["O", 0.9791, 0.7077, 0.9099], ["O", 0.628, 0.9549, 0.7754], ["La", 0.6072, 0.5682, 0.9333], ["O", 0.3631, 0.7341, 0.9617], ["O", 0.4893, 0.6721, 0.9133], ["O", 0.1371, 0.8543, 0.96], ["Dy", 0.349, 0.5749, 0.8011], ["O", 0.4481, 0.1916, 0.6961], ["O", 0.0389, 0.465, 0.6395], ["O", 0.6335, 0.4816, 0.7442], ["O", 0.6656, 0.3711, 0.6411], ["Dy", 0.9127, 0.0981, 0.8371], ["O", 0.825, 0.6434, 0.9599], ["O", 0.4569, 0.3665, 0.8369], ["O", 0.8307, 0.1801, 0.9551], ["O", 0.2021, 0.6202, 0.9042], ["Dy", 0.7, 0.5838, 0.6635], ["O", 0.8182, 0.2205, 0.8144], ["Dy", 0.1415, 0.5101, 0.7325], ["O", 0.8463, 0.0097, 0.7282], ["O", 0.2791, 0.1019, 0.642], ["Dy", 0.6115, 0.7679, 0.8692], ["Dy", 0.6227, 0.3995, 0.8686], ["O", 0.7233, 0.9591, 0.9001], ["La", 0.2366, 0.8302, 0.9185], ["O", 0.4841, 0.4756, 0.6454], ["Dy", 0.0324, 0.9876, 0.7288], ["Dy", 0.5475, 0.189, 0.935], ["La", 0.939, 0.7349, 0.8629], ["Dy", 0.156, 0.2297, 0.788], ["O", 0.5606, 0.189, 0.8485], ["O", 0.8275, 0.7767, 0.6921], ["O", 0.9764, 0.3721, 0.6995], ["La", 0.8594, 0.6273, 0.7317], ["O", 0.7234, 0.3185, 0.9011], ["O", 0.8855, 0.6775, 0.6395], ["O", 0.1122, 0.1333, 0.6906], ["O", 0.2088, 0.3513, 0.6427], ["La", 0.7745, 0.8416, 0.7888], ["Dy", 0.9284, 0.132, 0.9193], ["Dy", 0.9526, 0.8542, 0.9415], ["O", 0.7899, 0.4881, 0.6907], ["O", 0.5042, 0.9984, 0.6462], ["Dy", 0.0183, 0.2533, 0.6666], ["O", 0.5948, 0.0201, 0.7059], ["O", 0.0615, 0.334, 0.7613], ["La", 0.2442, 0.2023, 0.9305], ["O", 0.3338, 0.4407, 0.7012], ["O", 0.928, 0.0747, 0.7882], ["O", 0.1455, 0.3348, 0.9168], ["O", 0.8117, 0.8591, 0.8398], ["Dy", 0.6719, 0.1161, 0.8769], ["O", 0.0433, 0.0161, 0.9067], ["Dy", 0.4739, 0.5398, 0.7381], ["O", 0.0693, 0.506, 0.9628], ["O", 0.6079, 0.2422, 0.7769], ["O", 0.7902, 0.5281, 0.8316], ["Dy", 0.2677, 0.5384, 0.9398]]}, "structure_after_r2scan": {"lattice_angstrom": [[9.567, 5.524, 0.0], [-9.567, 5.524, 0.0], [0.0, 0.0, 46.491]], "sites_fractional": [["Ga", 0.0082, 0.4936, 0.6024], ["Ga", 0.1705, 0.833, 0.6047], ["Ga", 0.99, 0.0065, 0.6034], ["Ga", 0.166, 0.3295, 0.6055], ["Ga", 0.3297, 0.6664, 0.5939], ["Ga", 0.324, 0.1523, 0.6042], ["Ga", 0.4966, 0.4904, 0.6048], ["Ga", 0.6585, 0.8173, 0.6046], ["Ga", 0.5012, 0.9979, 0.6068], ["Ga", 0.6643, 0.3342, 0.6037], ["Ga", 0.8438, 0.666, 0.6013], ["Ga", 0.8273, 0.1623, 0.6073], ["N", 0.1637, 0.6674, 0.5875], ["N", 0.3363, 0.9941, 0.5898], ["N", 0.1637, 0.1648, 0.5897], ["N", 0.3327, 0.4982, 0.5902], ["N", 0.5004, 0.8321, 0.5896], ["N", 0.4912, 0.3242, 0.5899], ["N", 0.6672, 0.6554, 0.59], ["N", 0.818, 0.9926, 0.5902], ["N", 0.665, 0.1658, 0.5913], ["N", 0.8399, 0.4961, 0.5895], ["N", 0.0057, 0.8422, 0.5904], ["N", 0.9972, 0.3214, 0.5902], ["Ga", 0.1638, 0.6672, 0.546], ["Ga", 0.3344, 0.9995, 0.5483], ["Ga", 0.1667, 0.1664, 0.5481], ["Ga", 0.3332, 0.4968, 0.5472], ["Ga", 0.5032, 0.8369, 0.5472], ["Ga", 0.4986, 0.3315, 0.5482], ["Ga", 0.6667, 0.6652, 0.548], ["Ga", 0.8312, 0.0, 0.5484], ["Ga", 0.6669, 0.1665, 0.549], ["Ga", 0.8337, 0.4987, 0.5477], ["Ga", 0.0018, 0.836, 0.5482], ["Ga", 0.9989, 0.3301, 0.5483], ["N", 0.0, 0.5, 0.5339], ["N", 0.1667, 0.8333, 0.5339], ["N", 0.0, 0.0, 0.5339], ["N", 0.1667, 0.3333, 0.5339], ["N", 0.3333, 0.6667, 0.5339], ["N", 0.3333, 0.1667, 0.5339], ["N", 0.5, 0.5, 0.5339], ["N", 0.6667, 0.8333, 0.5339], ["N", 0.5, 0.0, 0.5339], ["N", 0.6667, 0.3333, 0.5339], ["N", 0.8333, 0.6667, 0.5339], ["N", 0.8333, 0.1667, 0.5339], ["Ga", 0.0, 0.5, 0.4918], ["Ga", 0.1667, 0.8333, 0.4918], ["Ga", 0.0, 0.0, 0.4918], ["Ga", 0.1667, 0.3333, 0.4918], ["Ga", 0.3333, 0.6667, 0.4918], ["Ga", 0.3333, 0.1667, 0.4918], ["Ga", 0.5, 0.5, 0.4918], ["Ga", 0.6667, 0.8333, 0.4918], ["Ga", 0.5, 0.0, 0.4918], ["Ga", 0.6667, 0.3333, 0.4918], ["Ga", 0.8333, 0.6667, 0.4918], ["Ga", 0.8333, 0.1667, 0.4918], ["N", 0.1667, 0.6667, 0.478], ["N", 0.3333, 1.0, 0.478], ["N", 0.1667, 0.1667, 0.478], ["N", 0.3333, 0.5, 0.478], ["N", 0.5, 0.8333, 0.478], ["N", 0.5, 0.3333, 0.478], ["N", 0.6667, 0.6667, 0.478], ["N", 0.8333, 1.0, 0.478], ["N", 0.6667, 0.1667, 0.478], ["N", 0.8333, 0.5, 0.478], ["N", 0.0, 0.8333, 0.478], ["N", 1.0, 0.3333, 0.478], ["Ga", 0.1667, 0.6667, 0.4359], ["Ga", 0.3333, 1.0, 0.4359], ["Ga", 0.1667, 0.1667, 0.4359], ["Ga", 0.3333, 0.5, 0.4359], ["Ga", 0.5, 0.8333, 0.4359], ["Ga", 0.5, 0.3333, 0.4359], ["Ga", 0.6667, 0.6667, 0.4359], ["Ga", 0.8333, 1.0, 0.4359], ["Ga", 0.6667, 0.1667, 0.4359], ["Ga", 0.8333, 0.5, 0.4359], ["Ga", 0.0, 0.8333, 0.4359], ["Ga", 1.0, 0.3333, 0.4359], ["N", 0.0, 0.5, 0.4221], ["N", 0.1667, 0.8333, 0.4221], ["N", 0.0, 0.0, 0.4221], ["N", 0.1667, 0.3333, 0.4221], ["N", 0.3333, 0.6667, 0.4221], ["N", 0.3333, 0.1667, 0.4221], ["N", 0.5, 0.5, 0.4221], ["N", 0.6667, 0.8333, 0.4221], ["N", 0.5, 0.0, 0.4221], ["N", 0.6667, 0.3333, 0.4221], ["N", 0.8333, 0.6667, 0.4221], ["N", 0.8333, 0.1667, 0.4221], ["Ga", 0.0, 0.5, 0.38], ["Ga", 0.1667, 0.8333, 0.38], ["Ga", 0.0, 0.0, 0.38], ["Ga", 0.1667, 0.3333, 0.38], ["Ga", 0.3333, 0.6667, 0.38], ["Ga", 0.3333, 0.1667, 0.38], ["Ga", 0.5, 0.5, 0.38], ["Ga", 0.6667, 0.8333, 0.38], ["Ga", 0.5, 0.0, 0.38], ["Ga", 0.6667, 0.3333, 0.38], ["Ga", 0.8333, 0.6667, 0.38], ["Ga", 0.8333, 0.1667, 0.38], ["N", 0.1667, 0.6667, 0.3663], ["N", 0.3333, 1.0, 0.3663], ["N", 0.1667, 0.1667, 0.3663], ["N", 0.3333, 0.5, 0.3663], ["N", 0.5, 0.8333, 0.3663], ["N", 0.5, 0.3333, 0.3663], ["N", 0.6667, 0.6667, 0.3663], ["N", 0.8333, 1.0, 0.3663], ["N", 0.6667, 0.1667, 0.3663], ["N", 0.8333, 0.5, 0.3663], ["N", 0.0, 0.8333, 0.3663], ["N", 1.0, 0.3333, 0.3663], ["H", 0.3333, 1.0, 0.3443], ["H", 0.1667, 0.1667, 0.3443], ["H", 0.3333, 0.5, 0.3443], ["H", 0.5, 0.8333, 0.3443], ["H", 0.6667, 0.6667, 0.3443], ["H", 0.6667, 0.1667, 0.3443], ["H", 0.8333, 0.5, 0.3443], ["H", 0.0, 0.8333, 0.3443], ["H", 1.0, 0.3333, 0.3443], ["Ga", 0.0137, 0.5044, 0.0006], ["Ga", 0.1624, 0.8396, 0.9982], ["Ga", 0.0027, 0.0144, 0.0], ["Ga", 0.167, 0.3363, 0.0075], ["Ga", 0.3384, 0.6862, 0.0005], ["Ga", 0.3412, 0.1664, 0.0003], ["Ga", 0.4835, 0.4929, 0.9998], ["Ga", 0.6764, 0.833, 0.999], ["Ga", 0.5044, 0.0046, 0.001], ["Ga", 0.671, 0.3402, 0.0002], ["Ga", 0.8286, 0.6606, 0.9998], ["Ga", 0.8293, 0.1689, 0.9955], ["N", 0.1693, 0.6779, 0.0141], ["N", 0.3324, 0.9975, 0.0142], ["N", 0.1758, 0.1728, 0.0144], ["N", 0.3287, 0.5101, 0.0147], ["N", 0.5118, 0.8398, 0.0142], ["N", 0.5016, 0.3374, 0.014], ["N", 0.6592, 0.6582, 0.013], ["N", 0.8336, 0.0066, 0.0132], ["N", 0.6708, 0.1742, 0.0139], ["N", 0.843, 0.5029, 0.0137], ["N", 0.9935, 0.8381, 0.0126], ["N", 0.997, 0.3299, 0.0141], ["Ga", 0.1671, 0.6689, 0.0557], ["Ga", 0.3329, 0.9987, 0.0557], ["Ga", 0.1679, 0.1656, 0.0567], ["Ga", 0.3346, 0.5032, 0.0568], ["Ga", 0.5025, 0.8347, 0.0557], ["Ga", 0.5007, 0.3339, 0.0557], ["Ga", 0.6658, 0.6658, 0.0552], ["Ga", 0.8326, 0.0013, 0.055], ["Ga", 0.6679, 0.1678, 0.0553], ["Ga", 0.8346, 0.5004, 0.0555], ["Ga", 0.9991, 0.8337, 0.0549], ["Ga", 0.9966, 0.3318, 0.0563], ["N", 0.0, 0.5, 0.0696], ["N", 0.1667, 0.8333, 0.0696], ["N", 0.0, 0.0, 0.0696], ["N", 0.1667, 0.3333, 0.0696], ["N", 0.3333, 0.6667, 0.0696], ["N", 0.3333, 0.1667, 0.0696], ["N", 0.5, 0.5, 0.0696], ["N", 0.6667, 0.8333, 0.0696], ["N", 0.5, 0.0, 0.0696], ["N", 0.6667, 0.3333, 0.0696], ["N", 0.8333, 0.6667, 0.0696], ["N", 0.8333, 0.1667, 0.0696], ["Ga", 0.0, 0.5, 0.1117], ["Ga", 0.1667, 0.8333, 0.1117], ["Ga", 0.0, 0.0, 0.1117], ["Ga", 0.1667, 0.3333, 0.1117], ["Ga", 0.3333, 0.6667, 0.1117], ["Ga", 0.3333, 0.1667, 0.1117], ["Ga", 0.5, 0.5, 0.1117], ["Ga", 0.6667, 0.8333, 0.1117], ["Ga", 0.5, 0.0, 0.1117], ["Ga", 0.6667, 0.3333, 0.1117], ["Ga", 0.8333, 0.6667, 0.1117], ["Ga", 0.8333, 0.1667, 0.1117], ["N", 0.1667, 0.6667, 0.1255], ["N", 0.3333, 1.0, 0.1255], ["N", 0.1667, 0.1667, 0.1255], ["N", 0.3333, 0.5, 0.1255], ["N", 0.5, 0.8333, 0.1255], ["N", 0.5, 0.3333, 0.1255], ["N", 0.6667, 0.6667, 0.1255], ["N", 0.8333, 1.0, 0.1255], ["N", 0.6667, 0.1667, 0.1255], ["N", 0.8333, 0.5, 0.1255], ["N", 0.0, 0.8333, 0.1255], ["N", 1.0, 0.3333, 0.1255], ["Ga", 0.1667, 0.6667, 0.1676], ["Ga", 0.3333, 1.0, 0.1676], ["Ga", 0.1667, 0.1667, 0.1676], ["Ga", 0.3333, 0.5, 0.1676], ["Ga", 0.5, 0.8333, 0.1676], ["Ga", 0.5, 0.3333, 0.1676], ["Ga", 0.6667, 0.6667, 0.1676], ["Ga", 0.8333, 1.0, 0.1676], ["Ga", 0.6667, 0.1667, 0.1676], ["Ga", 0.8333, 0.5, 0.1676], ["Ga", 0.0, 0.8333, 0.1676], ["Ga", 1.0, 0.3333, 0.1676], ["N", 0.0, 0.5, 0.1814], ["N", 0.1667, 0.8333, 0.1814], ["N", 0.0, 0.0, 0.1814], ["N", 0.1667, 0.3333, 0.1814], ["N", 0.3333, 0.6667, 0.1814], ["N", 0.3333, 0.1667, 0.1814], ["N", 0.5, 0.5, 0.1814], ["N", 0.6667, 0.8333, 0.1814], ["N", 0.5, 0.0, 0.1814], ["N", 0.6667, 0.3333, 0.1814], ["N", 0.8333, 0.6667, 0.1814], ["N", 0.8333, 0.1667, 0.1814], ["Ga", 0.0, 0.5, 0.2235], ["Ga", 0.1667, 0.8333, 0.2235], ["Ga", 0.0, 0.0, 0.2235], ["Ga", 0.1667, 0.3333, 0.2235], ["Ga", 0.3333, 0.6667, 0.2235], ["Ga", 0.3333, 0.1667, 0.2235], ["Ga", 0.5, 0.5, 0.2235], ["Ga", 0.6667, 0.8333, 0.2235], ["Ga", 0.5, 0.0, 0.2235], ["Ga", 0.6667, 0.3333, 0.2235], ["Ga", 0.8333, 0.6667, 0.2235], ["Ga", 0.8333, 0.1667, 0.2235], ["N", 0.1667, 0.6667, 0.2372], ["N", 0.3333, 1.0, 0.2372], ["N", 0.1667, 0.1667, 0.2372], ["N", 0.3333, 0.5, 0.2372], ["N", 0.5, 0.8333, 0.2372], ["N", 0.5, 0.3333, 0.2372], ["N", 0.6667, 0.6667, 0.2372], ["N", 0.8333, 1.0, 0.2372], ["N", 0.6667, 0.1667, 0.2372], ["N", 0.8333, 0.5, 0.2372], ["N", 0.0, 0.8333, 0.2372], ["N", 1.0, 0.3333, 0.2372], ["H", 0.3333, 1.0, 0.2592], ["H", 0.1667, 0.1667, 0.2592], ["H", 0.3333, 0.5, 0.2592], ["H", 0.5, 0.8333, 0.2592], ["H", 0.6667, 0.6667, 0.2592], ["H", 0.6667, 0.1667, 0.2592], ["H", 0.8333, 0.5, 0.2592], ["H", 0.0, 0.8333, 0.2592], ["H", 1.0, 0.3333, 0.2592], ["O", 0.9537, 0.029, 0.642], ["La", 0.978, 0.466, 0.8047], ["O", 0.6104, 0.7537, 0.6421], ["La", 0.3519, 0.9469, 0.6818], ["O", 0.0201, 0.6059, 0.7539], ["Dy", 0.3364, 0.2718, 0.6712], ["O", 0.3299, 0.9746, 0.808], ["O", 0.5278, 0.7236, 0.7051], ["O", 0.4742, 0.9862, 0.9058], ["O", 0.9348, 0.8126, 0.7666], ["O", 0.1969, 0.0802, 0.7623], ["O", 0.077, 0.8454, 0.7108], ["La", 0.595, 0.442, 0.796], ["O", 0.3447, 0.937, 0.7405], ["O", 0.1756, 0.8117, 0.6441], ["O", 0.2165, 0.6864, 0.7976], ["La", 0.1386, 0.4345, 0.8693], ["La", 0.3563, 0.5929, 0.6655], ["O", 0.6786, 0.3613, 0.9609], ["O", 0.3541, 0.3844, 0.7734], ["O", 0.4123, 0.6594, 0.8438], ["La", 0.4258, 0.1882, 0.7453], ["O", 0.7068, 0.8219, 0.9596], ["O", 0.5757, 0.6434, 0.7817], ["O", 0.6863, 0.6111, 0.8838], ["La", 0.8204, 0.1706, 0.7508], ["O", 0.1539, 0.4043, 0.8192], ["O", 0.4582, 0.3079, 0.9059], ["Dy", 0.5901, 0.0844, 0.8081], ["O", 0.2458, 0.6857, 0.6946], ["O", 0.3419, 0.6305, 0.7533], ["O", 0.9122, 0.2161, 0.876], ["O", 0.8232, 0.1807, 0.6476], ["La", 0.2916, 0.1092, 0.8426], ["Dy", 0.4795, 0.8493, 0.7386], ["La", 0.7044, 0.9198, 0.6788], ["O", 0.3618, 0.1571, 0.9616], ["O", 0.4039, 0.4539, 0.962], ["La", 0.0228, 0.5965, 0.6715], ["O", 0.1856, 0.8885, 0.8682], ["Dy", 0.5599, 0.8703, 0.9371], ["La", 0.0366, 0.9076, 0.6652], ["O", 0.0587, 0.5819, 0.8487], ["O", 0.6405, 0.9648, 0.8423], ["O", 0.5258, 0.0172, 0.9627], ["O", 0.0217, 0.0578, 0.9614], ["La", 0.89, 0.4782, 0.9334], ["O", 0.0993, 0.1222, 0.8287], ["Dy", 0.1706, 0.8428, 0.7699], ["La", 0.2897, 0.7849, 0.8414], ["La", 0.6954, 0.2543, 0.6784], ["O", 0.9683, 0.6998, 0.9099], ["O", 0.628, 0.9554, 0.773], ["La", 0.5981, 0.5519, 0.9315], ["O", 0.3574, 0.7271, 0.9617], ["O", 0.4805, 0.6627, 0.9132], ["O", 0.1309, 0.8497, 0.9593], ["Dy", 0.3507, 0.5721, 0.7993], ["O", 0.4573, 0.1935, 0.6953], ["O", 0.0893, 0.5066, 0.638], ["O", 0.6077, 0.4589, 0.7411], ["O", 0.6642, 0.3694, 0.6418], ["Dy", 0.8907, 0.0888, 0.8393], ["O", 0.8161, 0.6365, 0.9603], ["O", 0.4491, 0.3535, 0.835], ["O", 0.8317, 0.1835, 0.9561], ["O", 0.1885, 0.609, 0.9041], ["Dy", 0.6919, 0.585, 0.6638], ["O", 0.8273, 0.2108, 0.8106], ["Dy", 0.1351, 0.5198, 0.7327], ["O", 0.881, 0.0726, 0.7124], ["O", 0.2832, 0.1005, 0.6424], ["Dy", 0.611, 0.7647, 0.8696], ["Dy", 0.6103, 0.3869, 0.8671], ["O", 0.7155, 0.9531, 0.901], ["La", 0.2251, 0.8234, 0.9166], ["O", 0.4771, 0.4708, 0.6448], ["Dy", 0.0209, 0.9978, 0.7327], ["Dy", 0.5404, 0.184, 0.9355], ["La", 0.9255, 0.7203, 0.862], ["Dy", 0.14, 0.2347, 0.7875], ["O", 0.5489, 0.1714, 0.8483], ["O", 0.8079, 0.773, 0.6927], ["O", 0.9762, 0.3786, 0.6992], ["La", 0.8439, 0.6353, 0.7318], ["O", 0.7153, 0.3114, 0.9012], ["O", 0.8784, 0.6789, 0.6403], ["O", 0.1376, 0.1267, 0.6932], ["O", 0.1949, 0.3327, 0.6447], ["La", 0.767, 0.8491, 0.7921], ["Dy", 0.9192, 0.1241, 0.9204], ["Dy", 0.9431, 0.847, 0.9414], ["O", 0.7901, 0.4953, 0.6909], ["O", 0.5114, 0.9861, 0.6461], ["Dy", 0.0164, 0.2293, 0.6741], ["O", 0.5955, 0.0255, 0.7068], ["O", 0.0448, 0.3529, 0.7638], ["La", 0.2365, 0.192, 0.9282], ["O", 0.3146, 0.4322, 0.7006], ["O", 0.9309, 0.0666, 0.7735], ["O", 0.137, 0.3257, 0.9163], ["O", 0.8125, 0.8474, 0.8419], ["Dy", 0.6601, 0.108, 0.8785], ["O", 0.0312, 0.0085, 0.9066], ["Dy", 0.463, 0.5369, 0.7363], ["O", 0.0658, 0.5002, 0.9628], ["O", 0.6111, 0.24, 0.7758], ["O", 0.7721, 0.5137, 0.8307], ["Dy", 0.2641, 0.5323, 0.939]]}, "definitions": "The barrier for holes is the channel's valence edge less the insulator's, and that for electrons is the insulator's conduction edge less the channel's. By our own rule, the glass's valence edge passes over one filled level for every 20 anions, which in oxides usually puts it 0.2 to 0.7 eV under the highest, and with nitrogen can put it further. Its conduction edge passes over up to as many empty levels that are spread over fewer than ten atoms.", "run_times": ["r²SCAN and HSE06 on the channel's crystal in our DFT code (4 atoms): 11 s on 16 vCPUs (Intel Xeon).", "melt, quench and vibrations of the glass with PET-MAD, 6 runs (95 atoms): 1,650 to 1,878 s each on 4 vCPUs (AMD EPYC).", "r²SCAN relaxation of the glass in our DFT code, 6 runs (95 atoms): 185 to 616 s each on 16 vCPUs (AMD EPYC, Intel Xeon).", "levels of the glass in our DFT code, once with HSE06 and twice with dielectric-dependent PBE0, 6 runs (95 atoms): 263 to 731 s each on 16 vCPUs (AMD EPYC, Intel Xeon).", "melt and quench of the insulator on the channel with PET-MAD, 10 runs (277 atoms): 744 to 3,292 s each on 16 vCPUs (AMD EPYC, Intel Xeon).", "r²SCAN relaxation of the stack in our DFT code, 10 runs (367 atoms): 502 to 929 s each on 16 vCPUs (AMD EPYC, Intel Xeon)."]}